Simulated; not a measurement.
{"fragment": "Ru(cod)(CO)3", "formula": "RuC11H12O3", "abbreviations": {"cod": "1,5-cyclooctadiene, C8H12"}, "face": "Ru(0001)", "about": "Part of a network of reactions for the thermal atomic layer deposition of Ru on itself. The slab was cut from the crystal at rev-vdW-DF2's lattice (a = 2.711, c = 4.276 Å), and is 6.4 Å thick, with its lowest 50% of atoms held. In rev-vdW-DF2's tests of this slab with Cl, CO and an adatom, a finer k-mesh than the energies' moved an energy of adsorption by up to 0.01 eV (0.5%), a wider cell (where the site was the same) by 0.01 eV (0.6%), and more held layers by 0.07 eV (3.3%), where the percentages are of those energies' mean size.", "method": "Plane-wave PAW DFT. rev-vdW-DF2 made the structures and vibrations, from starts that learned potentials proposed, and r²SCAN+rVV10, optB88-vdW and RPBE are single points on those structures. optB88-vdW is close kin to rev-vdW-DF2, so their agreement shows little, and RPBE has no dispersion, so it binds large fragments too weakly. A star marks what is adsorbed. Each fragment is alone in its cell on a clean face, where a film that grows is crowded and rough. Energies are electronic, with no zero-point energy unless they say so. The slab is Ru100, with its lowest 50 atoms held, in a cell of 1.59 nm² by 25 Å, with a dipole correction. Its k-mesh is 2×2 shifted for structures and 3×3 shifted for energies, which are extrapolated from a Gaussian smearing of 0.2 eV. Each energy had a search for lower electronic states. rev-vdW-DF2's also tested for a magnet, and the other methods have spin only where it found one. Free molecules and solids were relaxed in rev-vdW-DF2 too, in cells and meshes of their own, and each method has one cutoff for them and the slab. Atoms count as bonded within 1.22 times the sum of their covalent radii plus 0.1 Å, and hollows of different stacking aren't told apart. Wavenumbers are with the slab held still, so by the reduced mass the stretch of a bond to one of its atoms is too low, by up to about half where that atom is much the lighter.", "search": "The learned potential PET-MAD relaxed 112 starts, which were made by bringing the free molecule down onto the face, and as that could put its centre on the slab, 72 more that were docked. It then tried 96 changes to the lowest. Another learned potential relaxed 144 more starts. DFT relaxed 5 of the proposed structures. Its state came from none of those searches' starts, but from a second search or a saddle's descent.", "known_errors": ["Against 9 binding energies of H, O and small molecules on Ru, Rh and Ir, derived from measurements, the mean absolute error was 0.33 eV (29% of the mean size) in rev-vdW-DF2, 0.49 (43%) in r²SCAN+rVV10, 0.33 (29%) in optB88-vdW and 0.29 (25%) in RPBE. In rev-vdW-DF2, all of them were too strong. RPBE's error is mostly that of NH₃ and two alkanes, which it binds too weakly or not at all. In rev-vdW-DF2, 7 differences between them of over 0.2 eV (0.61 on average) were 25% off, and 100% had the right sign. So rev-vdW-DF2 missed our pass mark (0.2 eV and 25%, with differences under 50% off and 85% right in sign). Trends between faces are barely tested. No measured case had a halogen, a precursor or a large ligand, or was on Mo or a compound.", "In all 26 whole reactions that were checked against tabulated enthalpies (of metal halides, carbonyls and RuO₄), all four methods put the way from the gaseous precursor to the film too far uphill, by a mean 1.6 to 1.9 eV a molecule (47% to 57% of the mean size). Their spread doesn't show this error, and how it's shared among the steps is unknown.", "A random 75 early fragments were searched again, about three times as hard and from another seed. In rev-vdW-DF2 that found a state over 0.1 eV lower (3% of a mean formation energy) in 6 of them, by at most 0.8 eV. The larger ones among them had had about 50 to 65 starts on PET-MAD, where later ones have 112."], "first_starts_that_became_something_else_on_PET-MAD": {"Ru(cod)(CO)2* + CO*": 4}, "adsorption_energy_eV": {"reaction": "Ru(cod)(CO)3(g) → Ru(cod)(CO)3*", "rev-vdW-DF2": -4.11, "r²SCAN+rVV10": -4.78, "optB88-vdW": -3.94, "RPBE": -1.34, "range": "3.44 eV, 97% of their mean size (0.84 eV without RPBE)", "signs": "agree"}, "formation_energy_eV": {"reaction": "Ru(solid) + 11 CH4(g) + 3 H2O(g) → Ru(cod)(CO)3* + 19 H2(g)", "rev-vdW-DF2": 9.76, "r²SCAN+rVV10": 10.87, "optB88-vdW": 9.6, "RPBE": 14.11, "range": "4.51 eV, 41% of their mean size (1.27 eV without RPBE)", "signs": "agree"}, "desorption": {"about": "Whole, by detailed balance with an ideal gas, assuming that every collision sticks with no barrier, on 15 sites a nm². It may react sooner. The adsorbate's atoms vibrate harmonically on a rigid slab, with imaginary modes and those under 50 cm⁻¹ raised to that, which understates the entropy of what is loosely bound.", "°C": [200, 300, 400], "rev-vdW-DF2_zero_point_change_on_adsorbing_eV": -0.07, "free_energy_of_adsorption_at_10_Pa_eV": {"rev-vdW-DF2": [-2.53, -2.19, -1.85], "r²SCAN+rVV10": [-3.2, -2.86, -2.52], "optB88-vdW": [-2.35, -2.01, -1.67], "RPBE": [0.25, 0.59, 0.93]}, "log10_rate_constant_per_s": {"rev-vdW-DF2": [-23.3, -15.6, -10.3], "r²SCAN+rVV10": [-30.4, -21.5, -15.3], "optB88-vdW": [-21.4, -14.1, -8.9], "RPBE": [6.3, 8.8, 10.5], "range": [36.7, 30.3, 25.8], "range_without_RPBE": [9.0, 7.4, 6.4]}}, "in_rev-vdW-DF2": {"bonded": "Ru to 2 Ru; C to 3 Ru (×2); C to 2 Ru; O to 1 Ru", "bonds_to_the_slab_Å": {"Ru1–Ru(s)": [2.79, 2.97], "C22–Ru(s)": [2.03, 2.09, 2.09], "C24–Ru(s)": [2.09, 2.42], "O25–Ru(s)": [2.19], "C26–Ru(s)": [2.02, 2.09, 2.17]}, "own_bonds_Å": {"Ru1–C2": 2.21, "Ru1–C4": 2.19, "C2–C4": 1.41, "C4–C6": 1.51, "C6–C9": 1.54, "Ru1–C12": 2.19, "C9–C12": 1.52, "Ru1–C14": 2.25, "C12–C14": 1.41, "C14–C16": 1.5, "C2–C19": 1.52, "C16–C19": 1.54, "Ru1–O23": 2.17, "C22–O23": 1.25, "Ru1–C24": 1.96, "C24–O25": 1.24, "Ru1–O27": 2.33, "C26–O27": 1.24}, "bader_charge_e": -1.05, "bader_charges_e": {"Ru1": 0.8, "C2": -0.08, "C4": -0.09, "C6": 0.06, "C9": 0.05, "C12": -0.1, "C14": -0.12, "C16": 0.05, "C19": 0.06, "C22": 0.39, "O23": -1.07, "C24": 0.54, "O25": -1.1, "C26": 0.44, "O27": -1.08}, "work_function_eV": {"clean": 5.29, "with_it": 4.55}, "d_band_centre_of_the_bonded_atoms_when_clean_eV": -1.46, "largest_move_of_a_slab_atom_Å": 0.16, "wavenumbers_cm-1": "50 56 78 87 103 124 147 161 179 207 219 238 246 269 272 299 304 314 320 346 363 377 384 403 403 421 439 441 465 498 541 558 676 679 778 796 816 831 861 866 877 959 975 984 1000 1007 1059 1083 1130 1158 1172 1196 1220 1231 1278 1289 1305 1325 1332 1364 1393 1415 1424 1439 1456 1461 1471 1478 1490 2692 2904 2911 2931 2949 2954 2971 2982 2995 3000 3046 3060", "poses_and_their_eV_above_it_on_the_structures_mesh": [["Ru to 2 Ru; C to 3 Ru (×2); C to 2 Ru; O to 1 Ru", 0.0], ["Ru to 3 Ru; C to 3 Ru (×3); O to 1 Ru (×3)", 0.14], ["Ru to 3 Ru; C to 3 Ru (×2); O to 1 Ru (×3); C to 2 Ru", 0.31]], "structure_Å": "Ru1 0.00 0.00 2.64; C2 -0.90 0.59 4.57; H3 -1.10 1.66 4.46; C4 0.44 0.23 4.77; H5 1.18 1.04 4.81; C6 0.92 -1.08 5.35; H7 0.82 -1.07 6.45; H8 1.99 -1.17 5.14; C9 0.19 -2.30 4.75; H10 -0.70 -2.56 5.35; H11 0.85 -3.18 4.78; C12 -0.24 -2.07 3.31; H13 0.29 -2.68 2.56; C14 -1.52 -1.62 2.96; H15 -1.94 -2.04 2.01; C16 -2.60 -1.20 3.93; H17 -3.05 -2.11 4.37; H18 -3.40 -0.71 3.36; C19 -2.09 -0.25 5.02; H20 -2.90 0.43 5.32; H21 -1.81 -0.81 5.92; C22 1.03 2.10 1.40; O23 0.94 1.96 2.65; C24 -1.57 0.86 1.85; O25 -2.69 1.27 2.17; C26 2.43 -0.49 1.42; O27 2.27 -0.51 2.65; Ru(s) 0.97 -1.17 0.09; Ru(s) -0.39 1.20 0.15; Ru(s) 2.42 1.23 0.11; Ru(s) 1.02 3.63 0.07; Ru(s) -3.10 1.24 0.02; Ru(s) 3.78 -1.15 0.07"}, "notes_on_the_results": {"doubts": ["It has a ligand that touches its Ru only by another atom than the usual C, which is 2.65 Å away.", "It has a ligand that touches its Ru only by another atom than the usual C, which is 2.76 Å away."]}, "run_times": ["a search for a fragment's poses with the learned potential PET-MAD (127 atoms): 1,693 s on 16 vCPUs (Intel Xeon).", "relaxations with a learned potential, and not DFT (127 atoms): 22 s on one shared H100.", "rev-vdW-DF2 relaxation of a slab, 6 runs (100 to 127 atoms): 82 to 1,883 s each on 16 vCPUs (AMD EPYC, Intel Xeon).", "rev-vdW-DF2 single point on a slab, with a search for lower electronic states, 2 runs (100 atoms): 47 to 779 s each on 16 vCPUs (AMD EPYC).", "r²SCAN+rVV10 single point on a slab, with a search for lower electronic states, 2 runs (100 to 127 atoms): 266 to 496 s each on 16 vCPUs (AMD EPYC, Intel Xeon).", "optB88-vdW single point on a slab, with a search for lower electronic states, 2 runs (100 to 127 atoms): 78 to 204 s each on 16 vCPUs (AMD EPYC, Intel Xeon).", "RPBE single point on a slab, with a search for lower electronic states, 2 runs (100 to 127 atoms): 54 to 142 s each on 16 vCPUs (AMD EPYC).", "a run of the DFT code that needed more memory (127 atoms): 2,163 s on 16 vCPUs (Intel Xeon).", "rev-vdW-DF2 single point on a slab, with a search for lower electronic states (127 atoms): 1,444 s on 32 vCPUs (Intel Xeon).", "rev-vdW-DF2 force constants of an adsorbate by finite differences in the DFT code, 5 runs (127 atoms): 1,417 to 5,812 s each on 16 vCPUs (AMD EPYC, Intel Xeon)."]}